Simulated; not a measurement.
{"formula": "Ba3Ge2As4", "space_group": "C2/c", "property": "orbital make-up of the electronic states", "method": {"name": "r²SCAN+rVV10, with Löwdin's projections of the states", "program": "our DFT code", "known_error": "In our tests on 61 crystals, our DFT code and VASP agreed within 0.05 eV on a centre and 1 point on a share nine times in ten, but another choice of orbitals often changes a share by 10 to 60% of itself, and typically moves a centre by 0.1 eV, or by 0.3 for an early metal's d and 0.7 for a metal's p."}, "notes": ["Our DFT code projects the states on free atoms' orbitals, made orthogonal by Löwdin's method, and our own script averages over energy, so counts and shares are approximate.", "A shell's centre is the mean energy of the middle 80% of its filled states, over all its element's atoms, and its marks are the means around their 10% and 90% points. Its count includes its share of the bonds, so a formally empty shell has one too.", "Energies are from the valence-band top, and states are counted down to −17 eV. A shell may have gaps between its marks, so its centre is a mean and needn't be a level. Weight in a distant band can pull a mark far out, and the centre too.", "The shares of the highest filled and the lowest empty state are means over any states that are degenerate with them. Those within 0.3 eV can differ, since a flatter band nearby can outweigh that state.", "The rest of the states lies in shells that aren't named, such as most elements' outer s, or in no orbital, as between the atoms. Most metals' empty p shells aren't projected on, so their neighbours' counts and shares take in part of that weight.", "The empty d shell of Ba is projected on for the shares, and not for the counts.", "The d shell of Ba is wide enough to take in part of the neighbours' states, so its weight in the filled states can be too high.", "These states are calculated without spin–orbit coupling, which would split Ba 5p."], "caution": "The crystal's structure or ground state is in some doubt; see the notes after the results.", "structure": {"cell": {"a": 15.773, "b": 9.06, "c": 7.822, "beta": 88.31}, "sites": [["Ba", "4e", 0, 0.0172, 0.25], ["Ba", "8f", 0.1303, 0.3938, 0.8963], ["Ge", "8f", 0.1889, 0.1541, 0.5075], ["As", "8f", 0.0573, 0.2782, 0.5063], ["As", "8f", 0.2135, 0.0665, 0.8237]], "relaxed_in": "r²SCAN+rVV10", "starting_structure": "a calculated one from the Alexandria database"}, "values": {"filled_shells": {"Ba 5p": {"electrons_per_atom": 6.0, "centre_eV": -13.24, "lower_mark_eV": -13.6, "upper_mark_eV": -12.4}, "Ge 4s": {"electrons_per_atom": 1.4, "centre_eV": -8.91, "lower_mark_eV": -12.0, "upper_mark_eV": -4.5}, "Ge 4p": {"electrons_per_atom": 2.5, "centre_eV": null, "lower_mark_eV": null, "upper_mark_eV": -1.4}, "As 4s": {"electrons_per_atom": 1.7, "centre_eV": -9.88, "lower_mark_eV": -12.2, "upper_mark_eV": -5.7}, "As 4p": {"electrons_per_atom": 4.3, "centre_eV": -1.7, "lower_mark_eV": -5.1, "upper_mark_eV": -0.4}}, "shares_within_0.3_eV_of_the_valence_band_top_percent": {"As 4p": 79, "Ba 5d": 10, "Ge 4p": 5, "Ge 4s": 1, "As 4s": 1, "the rest": 4}, "shares_within_0.3_eV_of_the_conduction_band_bottom_percent": {"As 4p": 54, "Ba 5d": 14, "Ge 4s": 13, "Ge 4p": 10, "As 4s": 4, "the rest": 5}, "shares_of_the_highest_filled_state_percent": {"As 4p": 73, "Ge 4p": 12, "Ba 5d": 8, "Ge 4s": 2, "the rest": 5}, "shares_of_the_lowest_empty_state_percent": {"As 4p": 53, "Ba 5d": 17, "Ge 4s": 14, "Ge 4p": 7, "As 4s": 4, "the rest": 5}}, "ground_state": {"method": "r²SCAN+rVV10", "program": "our DFT code", "energy_above_hull_meV_per_atom": 85, "magnetic_order": "none"}, "notes_on_the_results": {"notes": ["Part of Ge 4p lies far down, among the s bands, which pull its lower mark down to −10.4 eV, and can pull its centre too, which comes out at −4.25 eV, so neither is given as a value.", "The highest energy at which Ba 5p holds most of the states is −12.92 eV, and the next band begins 0.70 eV above that.", "The remaining notes are on the crystal's structure and ground state.", "The crystal lies 85 meV per atom above another structure of this formula, one built by analogy with a form of Ba₃Si₂As₄, in space group C2/c too but with its atoms arranged differently.", "In r²SCAN+rVV10, a gap as narrow as this crystal's is often half the real one, or less."]}, "run_times": {"this_property": ["Our DFT code, r²SCAN+rVV10 single point with density of states, 2 runs (18 atoms, 4×4×4 k-mesh, 7×7×7 k-mesh for the density of states): 86 s to 2.2 min each on 16 vCPUs (Intel Xeon).", "Of these, the runs added for the analysis of the shells (methods run: r²SCAN+rVV10) used 35 vCPU-minutes.", "Of these, the runs added for the analysis of the band edges (methods run: r²SCAN+rVV10) used 23 vCPU-minutes.", "A calculation may also rest on runs that weren't added for it."]}}